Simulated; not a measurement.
{"formula": "MgZn3Ga", "space_group": "P2_1/m", "property": "relaxed structure and formation energy", "method": {"name": "r²SCAN", "program": "dft", "known_error": "On alloys and other crystals with few anions or none in our tests, it missed measured formation enthalpies by 0.05 eV per atom and volumes by 1.5% on average. Its competing phases and elements may have used any of our builds. Put on one zero, their energies agreed within 0.13 meV per atom in nine of ten, but about one magnetic run in fifty ended in another state."}, "notes": ["A learned potential took the relaxation's first steps, and DFT finished it. No distortion of lower symmetry was looked for, except any that an order of spins or orbitals brings, so the crystal may be unstable against one.", "The hull is built from a list of measured and predicted phases of these elements, in the same method. Most of those were relaxed by a learned potential and then loosely by DFT, which in a few left the potential's cell as it was.", "The states at the Fermi level are averaged over about 0.1 eV.", "A label such as Zn1 counts that element's sites, in the structure's order.", "The formation energy is relative to hcp Mg, hcp Zn and α-Ga.", "Our list of phases has no other structure of this formula, so none was compared."], "structure": {"cell": {"a": 5.085, "b": 5.396, "c": 6.534, "beta": 111.63}, "sites": [["Mg", "2e", 0.216, 0.25, 0.2073], ["Zn", "2e", 0.7666, 0.25, 0.6556], ["Zn", "4f", 0.2349, 0.0083, 0.6659], ["Ga", "2e", 0.6251, 0.25, 0.977]], "relaxed_in": "r²SCAN", "before_relaxation": {"source": "a calculated one from the Alexandria database", "space_group": "P2_1/m", "cell": {"a": 5.066, "b": 5.41, "c": 6.747, "beta": 109.76}, "sites": [["Mg", "2e", 0.2132, 0.25, 0.1999], ["Zn", "2e", 0.7507, 0.25, 0.6477], ["Zn", "4f", 0.2311, 0.0073, 0.6676], ["Ga", "2e", 0.6213, 0.25, 0.9768]]}}, "values": {"formation_energy_eV_per_atom": -0.026, "energy_above_hull_meV_per_atom": 77, "cohesive_energy_eV_per_atom": 1.82, "band_gap_eV": 0.0, "states_at_fermi_level_per_eV_per_atom": 0.21, "unenhanced_sommerfeld_coefficient_mJ_per_K2_per_mol_of_atoms": 0.49, "density_g_per_cm3": 5.78, "volume_Å3_per_atom": 16.67, "magnetic_order": "none", "dimensions_of_bonding": 3, "is_polar": false, "nearest_neighbours_Å": {"Zn–Ga": 2.46, "Zn–Zn": 2.52, "Mg–Ga": 2.82}, "neighbours": {"Mg": "4 Ga (1 at 2.82, 1 at 2.98 and 2 at 3.18 Å) and 10 Zn at 2.83 to 3.48 Å", "Zn1": "1 Ga at 2.46 Å, 6 Zn (2 at 2.52, 2 at 2.69 and 2 at 3.02 Å) and 4 Mg (2 at 2.83, 1 at 3.22 and 1 at 3.48 Å)", "Zn2": "6 Zn at 2.52 to 3.02 Å, 2 Ga at 2.58 and 2.61 Å and 3 Mg (1 at 2.95, 1 at 3.05 and 1 at 3.24 Å)", "Ga": "5 Zn (1 at 2.46, 2 at 2.58 and 2 at 2.61 Å), 4 Mg (1 at 2.82, 1 at 2.98 and 2 at 3.18 Å) and 2 Ga at 3.04 Å"}, "shortest_distances_of_other_pairs_Å": {"Mg–Mg": 3.88}, "lowest_mixture_of_other_formulas": [{"formula": "Mg2Zn11", "space_group": "Pm-3", "share_of_atoms": 0.669, "formation_energy_eV_per_atom": -0.084, "structure_is_from": "the Materials Project"}, {"formula": "Mg2Ga5", "space_group": "I4/mmm", "share_of_atoms": 0.28, "formation_energy_eV_per_atom": -0.137, "structure_is_from": "the Materials Project"}, {"formula": "MgZn2", "space_group": "P6_3/mmc", "share_of_atoms": 0.051, "formation_energy_eV_per_atom": -0.165, "structure_is_from": "the Materials Project"}], "energy_above_that_mixture_meV_per_atom": 77}, "notes_on_the_results": {"notes": ["No lower state came from starting with parallel spins."]}, "run_times": {"relaxation_and_ground_state": ["The learned potential PET-MAD, first guess at the structure, which DFT may not use (10 atoms): 13 s on 4 vCPUs (AMD EPYC).", "r²SCAN single point, 2 runs (10 atoms): 13 s (60 k-points, spin-polarised) and 15 s (192 k-points, light settings) on 4 vCPUs (Intel Xeon).", "r²SCAN single point, 3 runs (10 atoms): from 5 s (192 k-points, spin-polarised, light settings) to 17 s (528 k-points) on 16 vCPUs (Intel Xeon), summing to 29 s.", "r²SCAN relaxation, 2 runs (10 atoms): 11 s (216 k-points, 8 steps) and 27 s (528 k-points, 5 steps) on 16 vCPUs (Intel Xeon).", "r²SCAN single point with band energies (10 atoms, 294 k-points, bands at 386 k-points): 10 s on 16 vCPUs (Intel Xeon).", "Together these used 23 vCPU-minutes."]}}